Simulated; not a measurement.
{"formula": "Cs2AgVS4", "space_group": "Fddd", "property": "phonon spectrum", "method": {"name": "harmonic phonons by finite displacements in r²SCAN+rVV10", "program": "The DFT code for the forces and phonopy 4.13 for the interpolation, with our own scripts for the force constants and sums", "known_error": "In our tests of r²SCAN on insulators without moments, the highest optical frequency at Γ, without any longitudinal shift, was typically 1.3% from the measured one (91 crystals) and the entropy at 298 K 1.2% (62), with nine in ten within about 6 and 4%, but one soft polar mode was 30% too low."}, "notes": ["The force constants are from frozen waves at 5 distinct wavevectors, on a superlattice that is at least 11 Å across.", "The LO–TO splitting is from Born charges and ε∞ found by perturbation theory with r²SCAN.", "The optical frequencies at Γ are without the shift of the longitudinal modes.", "The sums over the modes are given whether or not the crystal survives to each temperature, and leave out anharmonicity and thermal expansion.", "An instability between the calculated wavevectors could be missed, as could a weak one to a uniform strain.", "The Debye temperature is that of a Debye spectrum with the same mean frequency, and can lie far from the usual one, which rests on the sound waves.", "The dispersion's lines are in the reciprocal axes of the conventional cell, and run from Γ up to the wave that doubles the primitive cell. A point with * is interpolated, which is least sure for the lowest branches, and can make a real mode imaginary. At ζ = 0 the longitudinal modes have their shift for that direction.", "Wavevectors q are in the reciprocal axes of the conventional cell. After ≡ comes the shortest equivalent one.", "The remaining notes are on the crystal's structure and ground state.", "r²SCAN+rVV10 puts Cu's and Ag's filled d levels too high, so such a compound's gap is typically 0.6 to 1.1 eV too narrow, and can close."], "caution": "Some of these results are doubtful; see the notes after them.", "values": {"has_imaginary_modes": null, "highest_frequency_cm-1": 479, "optical_frequencies_at_gamma_cm-1": [10, 26, 30, 40, 42, 44, 44, 53, 61, 64, 72, 73, 75, 77, 82, 92, 93, 93, 93, 94, 97, 153, 155, 178, 179, 179, 182, 182, 186, 219, 220, 222, 223, 270, 270, 290, 291, 403, 404, 450, 454, 460, 465, 465, 478], "highest_longitudinal_frequency_at_gamma_cm-1": 479, "frequencies_at_zone_boundary_cm-1": {"q = (0, 0, 1)": [8, 8, 20, 20, 32, 32, 34, 34, 44, 44, 58, 58, 62, 62, 73, 73, 80, 80, 93, 93, 96, 96, 105, 105, 154, 154, 179, 179, 180, 180, 184, 184, 220, 220, 223, 223, 270, 270, 290, 290, 404, 404, 452, 452, 463, 463, 478, 478], "q = (1, 0, 0) ≡ (0, 1, 1)": [20, 20, 34, 34, 35, 35, 48, 48, 53, 53, 58, 58, 59, 59, 72, 72, 76, 76, 93, 93, 95, 95, 96, 96, 155, 155, 176, 176, 179, 179, 184, 184, 218, 218, 223, 223, 270, 270, 292, 292, 404, 404, 460, 460, 460, 460, 476, 476], "q = (0, 1, 0)": [26, 26, 28, 28, 42, 42, 47, 47, 51, 51, 54, 54, 63, 63, 73, 73, 74, 74, 92, 92, 96, 96, 96, 96, 155, 155, 176, 176, 179, 179, 185, 185, 218, 218, 223, 223, 270, 270, 292, 292, 404, 404, 457, 457, 465, 465, 475, 475], "q = (1/2, 1/2, 1/2)": [27, 30, 33, 36, 38, 41, 45, 47, 51, 52, 60, 61, 64, 67, 73, 73, 84, 86, 90, 93, 106, 107, 110, 110, 145, 146, 174, 175, 179, 180, 184, 185, 224, 225, 225, 226, 262, 262, 294, 294, 403, 403, 464, 465, 466, 468, 468, 476]}, "dispersion_cm-1": {"(ζ, 0, 0)": {"ζ = 0": [0, 0, 0, 10, 26, 31, 40, 42, 43, 46, 53, 61, 64, 72, 73, 75, 82, 83, 92, 93, 93, 93, 94, 97, 155, 159, 178, 179, 179, 182, 182, 186, 219, 220, 222, 223, 270, 270, 290, 291, 403, 404, 454, 460, 465, 465, 475, 478], "ζ = 1/2*": [24, 28, 31, 36, 39, 42, 42, 48, 53, 54, 60, 61, 66, 69, 69, 73, 83, 84, 90, 95, 105, 107, 110, 110, 144, 146, 174, 175, 178, 179, 184, 186, 223, 224, 225, 226, 261, 262, 293, 294, 403, 404, 464, 464, 466, 468, 472, 474], "ζ = 1": [20, 20, 34, 34, 35, 35, 48, 48, 53, 53, 58, 58, 59, 59, 72, 72, 76, 76, 93, 93, 95, 95, 96, 96, 155, 155, 176, 176, 179, 179, 184, 184, 218, 218, 223, 223, 270, 270, 292, 292, 404, 404, 460, 460, 460, 460, 476, 476]}, "(0, ζ, 0)": {"ζ = 0": [0, 0, 0, 10, 26, 31, 40, 43, 44, 44, 53, 61, 64, 72, 73, 75, 77, 82, 92, 93, 93, 94, 97, 111, 153, 155, 178, 179, 179, 182, 183, 186, 219, 220, 223, 223, 270, 270, 290, 291, 403, 404, 450, 454, 465, 465, 478, 479], "ζ = 1/2*": [14, 21, 21, 32, 35, 36, 38, 41, 45, 49, 53, 57, 62, 68, 72, 75, 78, 78, 92, 92, 94, 94, 97, 107, 154, 155, 177, 177, 179, 181, 184, 185, 218, 219, 223, 223, 270, 270, 291, 291, 403, 404, 452, 457, 463, 469, 473, 478], "ζ = 1": [26, 26, 28, 28, 42, 42, 47, 47, 51, 51, 54, 54, 63, 63, 73, 73, 74, 74, 92, 92, 96, 96, 96, 96, 155, 155, 176, 176, 179, 179, 185, 185, 218, 218, 223, 223, 270, 270, 292, 292, 404, 404, 457, 457, 465, 465, 475, 475]}, "(0, 0, ζ)": {"ζ = 0": [0, 0, 0, 10, 26, 31, 40, 42, 43, 44, 54, 61, 64, 72, 73, 75, 77, 82, 92, 93, 93, 93, 97, 111, 153, 155, 179, 179, 179, 182, 182, 186, 219, 220, 222, 223, 270, 270, 290, 291, 403, 404, 450, 454, 460, 465, 478, 478], "ζ = 1/2*": [5, 6, 15, 18, 24, 30, 38, 42, 43, 44, 55, 61, 63, 66, 72, 74, 78, 81, 93, 93, 94, 97, 98, 110, 153, 155, 179, 179, 180, 181, 183, 185, 220, 220, 223, 223, 270, 270, 290, 290, 403, 404, 451, 453, 462, 465, 478, 478], "ζ = 1": [8, 8, 20, 20, 32, 32, 34, 34, 44, 44, 58, 58, 62, 62, 73, 73, 80, 80, 93, 93, 96, 96, 105, 105, 154, 154, 179, 179, 180, 180, 184, 184, 220, 220, 223, 223, 270, 270, 290, 290, 404, 404, 452, 452, 463, 463, 478, 478]}}, "density_of_states": {"bin_width_cm-1": 25, "percent_of_modes": [2, 15, 16, 13, 4, 1, 3, 12, 7, 2, 4, 4, 0, 0, 0, 0, 4, 0, 11, 2]}, "mean_frequency_cm-1": 177, "mean_frequency_by_element_cm-1": {"Cs": 56, "Ag": 86, "V": 311, "S": 228}, "debye_temperature_of_the_mean_frequency_K": 340, "widest_gap_cm-1": 109, "branch_groups": [{"branches": 24, "range_cm-1": [0, 111], "kinetic_energy_percent": {"Cs": 50, "S": 25, "Ag": 20}}, {"branches": 2, "range_cm-1": [144, 159], "kinetic_energy_percent": {"S": 44, "Ag": 30, "V": 25}}, {"branches": 6, "range_cm-1": [174, 186], "kinetic_energy_percent": {"S": 84, "V": 12}}, {"branches": 4, "range_cm-1": [218, 227], "kinetic_energy_percent": {"S": 93}}, {"branches": 2, "range_cm-1": [261, 270], "kinetic_energy_percent": {"S": 95}}, {"branches": 2, "range_cm-1": [290, 294], "kinetic_energy_percent": {"S": 89}}, {"branches": 2, "range_cm-1": [403, 404], "kinetic_energy_percent": {"S": 100}}, {"branches": 6, "range_cm-1": [450, 479], "kinetic_energy_percent": {"V": 54, "S": 46}}], "zero_point_energy_meV_per_atom": 33.0, "vibrational_free_energy_meV_per_atom": {"50 K": 31, "100 K": 25, "200 K": 0, "298 K": -36, "600 K": -186, "1000 K": -444}, "vibrational_entropy_J_per_K_mol_atoms": {"50 K": 8.2, "100 K": 17.3, "200 K": 30.2, "298 K": 38.9, "600 K": 55.5, "1000 K": 68.0}, "isochoric_heat_capacity_J_per_K_mol_atoms": {"50 K": 10.3, "100 K": 15.9, "200 K": 20.9, "298 K": 22.8, "600 K": 24.3, "1000 K": 24.7}, "isochoric_specific_heat_at_298_K_J_per_g_K": 0.33, "mean_on_site_force_constant_N_per_m": {"Cs": 30, "Ag": 71, "V": 380, "S": 128}, "rms_displacement_along_one_axis_at_298_K_Å": null, "rms_displacement_along_one_axis_at_0_K_Å": null, "rms_displacement_by_axis_at_298_K_Å": null}, "structure": {"origin_choice": 2, "cell": {"a": 5.812, "b": 13.916, "c": 23.981}, "sites": [["Cs", "16g", 0.125, 0.125, 0.4448], ["Ag", "8a", 0.125, 0.125, 0.125], ["V", "8b", 0.125, 0.125, 0.625], ["S", "32h", 0.0799, 0.2823, 0.9283]], "relaxed_in": "r²SCAN+rVV10", "starting_structure": "a measured one from the Crystallography Open Database"}, "ground_state": {"method": "r²SCAN+rVV10", "program": "dft", "energy_above_hull_meV_per_atom": 0, "magnetic_order": "none"}, "notes_on_the_results": {"notes": ["The mode of 8 cm⁻¹ at the zone-boundary point q = (0, 0, 1) is within the calculation's noise of zero, and so might be imaginary.", "The zone's boundary is listed only where a wave doubles the cell. The softest mode there has 51% of its kinetic energy on Cs, 23% on S and 18% on Ag.", "A mode at Γ or on the zone's boundary is too soft, beside the calculation's noise, to be sure of its frequency or that it's real, so the displacements are unsettled and may be far off, and the sums at 50 to 200 K are less sure than the rest."]}, "run_times": {"this_property": ["r²SCAN+rVV10 single point, 60 runs: from 13 s (16 atoms, 96 k-points) to 63 s (32 atoms, 48 k-points) on 16 vCPUs (AMD EPYC), summing to 43 min.", "r²SCAN DFPT permittivity and Born charges with their ground state (16 atoms, 40 k-points, further k-points of its own for the field's response): 18 s on 16 vCPUs (Intel Xeon).", "phonopy, phonon spectrum and thermal properties from given force constants (16 atoms): 5 s on 4 vCPUs (AMD EPYC).", "phonopy, phonon density of states from given force constants (16 atoms): 3 s on 4 vCPUs (AMD EPYC).", "phonopy, phonon dispersion from given force constants (16 atoms): 2 s on 4 vCPUs (AMD EPYC).", "Together these used 12 vCPU-hours."]}}